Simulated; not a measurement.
{"property": "core-level binding energies and their shifts (XPS)", "surface": "bare Ir(111)", "species": "GaEt3 (triethylgallium), after a reaction on the surface. It is split into C2H5Ga (bonded to the surface's Ir) and 2 × C2H5 (bonded to the surface's Ir). Within the adsorbate 2 Ga–C bonds opened.", "structure_from": "r²SCAN+rVV10 in our DFT code relaxed it, after a search with a learned potential. That search was for the whole adsorbate and met this product on the way, so other products may lie lower, and the barrier to it wasn't calculated. In that functional it lies at -3.81 eV from the clean slab and the free adsorbate.", "series": ["Core levels of the products of the adsorption of compounds of Ga on bare Ir(111), changing the ligands", "Core levels of the products of the adsorption of GaEt3 on the close-packed faces of bare metals, changing the metal"], "slab": "The slab was cut from the bulk crystal, with 4 atomic layers. The lowest 2 are held at the bulk's places. Here its cell has 64 Ir, Ga, 6 C and 15 H in all, on 1.02 nm², which makes 0.98 of the added species per nm².", "definition": "A binding energy is the energy that takes one electron out of that atom's core shell, with the other electrons relaxed and the nuclei held, as in the main line of an X-ray photoelectron spectrum (XPS). It counts from the Fermi level. For a shift from a gas, the clean face's work function is added. A shift is this line less the other, so that a positive one is a higher binding energy. Its initial-state part is the change in the depth of the shell's Kohn–Sham level without a hole, and its final-state part is the rest, which is negative where the hole is better screened. Satellites, multiplets and vibrations are left out.", "method": "Plane-wave PAW DFT in VASP 6.6.1, in r²SCAN, RPBE and PBEsol, all on that one structure, with a cutoff of 450 eV, real-space projectors, Gaussian smearing of 0.15 eV, a shifted 3×3 mesh, and the Coulomb kernel cut off across the vacuum. The PAW files are Ir, Ga_d, C and H. Each energy is the difference of two self-consistent total energies, with and without the hole (ΔSCF). The hole is spherical and has no spin, and the rest of the core is frozen. The runs have no spin. The electron goes to the Fermi level. Our own classical correction, for a charge and its mirror image with the calculated dipole, takes out the repulsion of the hole's periodic images. Charges are Bader's, from critic2, and count the hole's own. They're only a rough guide to a shift, since a hole makes its atom's basin swell, and the border between two atoms of one element moves easily. So a species' gain of Bader electrons overstates what the hole draws from the slab, most of all where its atom is bonded to the surface. A bond here is a distance within about 0.4 Å of the sum of two covalent radii.", "scale": "The calculation gives only differences, so each functional is made to match one measured line of each element, which no shift depends on: Ga 2p3/2 at 1116.4 eV from the Fermi level in gallium (as given by the X-Ray Data Booklet); C 1s at 290.84 eV in CH4 gas (as given by Wang and Chong, 2025); Ir 4f7/2 at 60.8 eV from the Fermi level in iridium (as given by the X-Ray Data Booklet).", "known_errors": "Our lab check was on faces of metals, clean and with atoms or small molecules. r²SCAN missed 19 measured shifts of the substrate's own top atoms by 0.07 eV on average, or 20% of their mean size (RPBE by 0.06 eV and PBEsol by 0.06 eV), and by 0.1 at most, and had the right sign in 15 of the 15 of 0.2 eV or more. It missed 34 binding energies by 0.20 eV on average, or 0.05% (RPBE by 0.26 eV and PBEsol by 0.27 eV), and by 0.7 at most. In a change of those from one species or surface to another it missed by 0.29 eV, or 23% of the changes' mean size. That met our own marks. It had no case like this one, with such a species on this sort of substrate, so these values' errors may be larger. The scale of Ga is set in a metallic crystal, and carries over to other materials less well. On such scales r²SCAN's binding energies of gases were off from measurements by -0.1 to +0.1 eV for Sn, -1.2 to -0.3 eV for Ti, -1.1 to -0.3 eV for Cr, +0.3 to +0.4 eV for Fe and +0.2 to +0.9 eV for Co (at most 0.3%), and no other element was tested. A distance between such a line and another element's has that error too, and shifts between like compounds should be surer. On the molecules by which we chose the PAW files, r²SCAN's shifts differed on average from those of all-electron PySCF, whose whole core relaxes, by 0.04 eV for Ga (2%; 4 molecules; 0.29 eV in the final-state part alone) and 0.05 eV for C (1%; 10 molecules; 0.03 eV in the final-state part alone). No all-electron calculation has tested the frozen core of Ir. In tests on Al, Cu or Ru, a line moved by 0.02 eV on average and 0.07 at most with the holes twice as far apart, at the same coverage (6 holes, in PBEsol); by 0.01 eV on average and 0.02 at most with a finer k-mesh (6 holes, in PBEsol); by 0.04 eV on average and 0.14 at most with a cutoff of 600 eV and exact projectors (6 holes, in r²SCAN). At the top of a tall species the holes' distance moved one by 0.11 eV. No thicker slab of a metal was tested. No shift of a surface species from a free molecule was checked against measurements, and such a one also has the error of the face's vacuum level. The lines are for this coverage, and include the field of the species in the other cells. In three PBEsol tests outside metals, a quarter of the coverage moved a line by 0.14 to 0.37 eV, or 14 to 27% of the species' change to the vacuum level. A line also depends on its structure: bonds 0.02 Å shorter moved one molecule's Hf 4f by 0.22 eV.", "substrate": {"about": "Its own lines are of a hole in a supercell of 64 atoms of the bulk crystal, at the slab's calculated lattice. The scales' crystals have lattices of their own, so even a pure metal's line can differ a little from the one that sets its scale.", "binding_energy_eV": {"Ir 4f7/2": {"r²SCAN": 60.81, "RPBE": 60.81, "PBEsol": 60.81}}, "clean_face's_work_function_eV": {"r²SCAN": 5.56, "RPBE": 5.35, "PBEsol": 5.64}, "work_function_with_the_species_in_r²SCAN_eV": 4.54}, "lines": [{"line": "Ga 2p3/2", "atom": "Ga1", "which_is": "Ga in C2H5Ga, bonded to C, and to 3 Ir of the surface", "atoms_like_it_with_itself": 1, "bond_lengths_ang": {"C": [1.96], "surface Ir": [2.48, 2.51, 2.54]}, "height_over_the_clean_face's_outermost_heavy_atom_ang": 2.0, "binding_energy_eV": {"r²SCAN": 1116.06, "RPBE": 1116.09, "PBEsol": 1116.07}, "shifts": [{"from": "free GaEt3's Ga bonded to 3 C", "eV": {"r²SCAN": -1.14, "RPBE": -1.17, "PBEsol": -0.95}, "initial-state_part_in_r²SCAN_eV": 1.88, "final-state_part_in_r²SCAN_eV": -3.02}], "in_r²SCAN": {"bader_charge_without_and_with_the_hole_e": [0.87, 0.84], "species'_gain_of_bader_electrons_with_the_hole": 1.0, "correction_for_the_hole's_images_already_included_eV": 0.0}}, {"line": "C 1s", "atom": "C2", "which_is": "C in C2H5, bonded to 2 H and C, and to Ir of the surface", "atoms_like_it_with_itself": 2, "bond_lengths_ang": {"H": [1.09, 1.09], "C": [1.51], "surface Ir": [2.12]}, "height_over_the_clean_face's_outermost_heavy_atom_ang": 2.3, "binding_energy_eV": {"r²SCAN": 282.96, "RPBE": 283.06, "PBEsol": 283.11}, "shifts": [{"from": "free GaEt3's C bonded to 2 H, C and Ga", "eV": {"r²SCAN": -0.96, "RPBE": -1.04, "PBEsol": -0.85}, "initial-state_part_in_r²SCAN_eV": 1.7, "final-state_part_in_r²SCAN_eV": -2.66}], "in_r²SCAN": {"bader_charge_without_and_with_the_hole_e": [-0.1, -1.05], "species'_gain_of_bader_electrons_with_the_hole": 0.78, "correction_for_the_hole's_images_already_included_eV": -0.01}}, {"line": "C 1s", "atom": "C3", "which_is": "C in C2H5Ga, bonded to 2 H, C and Ga", "atoms_like_it_with_itself": 1, "bond_lengths_ang": {"H": [1.09, 1.09], "C": [1.53], "Ga": [1.96]}, "height_over_the_clean_face's_outermost_heavy_atom_ang": 3.9, "binding_energy_eV": {"r²SCAN": 283.65, "RPBE": 283.75, "PBEsol": 283.79}, "shifts": [{"from": "free GaEt3's C bonded to 2 H, C and Ga", "eV": {"r²SCAN": -0.27, "RPBE": -0.34, "PBEsol": -0.18}, "initial-state_part_in_r²SCAN_eV": 1.77, "final-state_part_in_r²SCAN_eV": -2.04}], "in_r²SCAN": {"bader_charge_without_and_with_the_hole_e": [-0.36, -1.16], "species'_gain_of_bader_electrons_with_the_hole": 0.8, "correction_for_the_hole's_images_already_included_eV": -0.11}}, {"line": "C 1s", "atom": "C4", "which_is": "C in C2H5, bonded to 3 H and C", "atoms_like_it_with_itself": 2, "bond_lengths_ang": {"H": [1.09, 1.09, 1.1], "C": [1.52]}, "height_over_the_clean_face's_outermost_heavy_atom_ang": 3.0, "binding_energy_eV": {"r²SCAN": 283.66, "RPBE": 283.73, "PBEsol": 283.67}, "shifts": [{"from": "free GaEt3's C bonded to 3 H and C", "eV": {"r²SCAN": -1.1, "RPBE": -1.19, "PBEsol": -1.03}, "initial-state_part_in_r²SCAN_eV": 1.11, "final-state_part_in_r²SCAN_eV": -2.21}], "in_r²SCAN": {"bader_charge_without_and_with_the_hole_e": [-0.03, -1.13], "species'_gain_of_bader_electrons_with_the_hole": 0.59, "correction_for_the_hole's_images_already_included_eV": -0.05}}, {"line": "C 1s", "atom": "C5", "which_is": "C in C2H5Ga, bonded to 3 H and C", "atoms_like_it_with_itself": 1, "bond_lengths_ang": {"H": [1.09, 1.09, 1.09], "C": [1.53]}, "height_over_the_clean_face's_outermost_heavy_atom_ang": 4.2, "doubt": "The hole draws much of an electron from the slab, although it lies over 4 Å above the surface. That state may be weak in a spectrum, whose main line would then lie higher.", "binding_energy_eV": {"r²SCAN": 284.46, "RPBE": 284.55, "PBEsol": 284.47}, "shifts": [{"from": "free GaEt3's C bonded to 3 H and C", "eV": {"r²SCAN": -0.3, "RPBE": -0.37, "PBEsol": -0.23}, "initial-state_part_in_r²SCAN_eV": 1.36, "final-state_part_in_r²SCAN_eV": -1.66}], "in_r²SCAN": {"bader_charge_without_and_with_the_hole_e": [0.0, -1.09], "species'_gain_of_bader_electrons_with_the_hole": 0.66, "correction_for_the_hole's_images_already_included_eV": -0.19}}, {"line": "Ir 4f7/2", "atom": "Ir6", "which_is": "surface Ir bonded to 9 Ir, and to C of the species", "atoms_like_it_with_itself": 2, "bond_lengths_ang": {"Ir": "2.70 to 2.79", "species C": [2.13]}, "height_over_the_clean_face's_outermost_heavy_atom_ang": 0.2, "binding_energy_eV": {"r²SCAN": 60.46, "RPBE": 60.47, "PBEsol": 60.47}, "shifts": [{"from": "the substrate's own line", "eV": {"r²SCAN": -0.35, "RPBE": -0.34, "PBEsol": -0.34}, "initial-state_part_in_r²SCAN_eV": -0.45, "final-state_part_in_r²SCAN_eV": 0.1}], "in_r²SCAN": {"bader_charge_without_and_with_the_hole_e": [0.07, -0.11], "correction_for_the_hole's_images_already_included_eV": 0.0}}, {"line": "Ir 4f7/2", "atom": "Ir7", "which_is": "surface Ir bonded to 9 Ir, and to Ga of the species", "atoms_like_it_with_itself": 3, "bond_lengths_ang": {"Ir": "2.66 to 2.78", "species Ga": [2.54]}, "height_over_the_clean_face's_outermost_heavy_atom_ang": 0.0, "binding_energy_eV": {"r²SCAN": 60.29, "RPBE": 60.3, "PBEsol": 60.31}, "shifts": [{"from": "the substrate's own line", "eV": {"r²SCAN": -0.52, "RPBE": -0.51, "PBEsol": -0.5}, "initial-state_part_in_r²SCAN_eV": -0.58, "final-state_part_in_r²SCAN_eV": 0.06}], "in_r²SCAN": {"bader_charge_without_and_with_the_hole_e": [-0.21, -0.35], "correction_for_the_hole's_images_already_included_eV": 0.0}}], "agreement_of_the_functionals": {"shifts_whose_sign_they_agree_on": 7, "shifts_whose_sign_they_disagree_on": 0, "their_mean_span": "0.13 eV, or 19% of the shifts' mean size"}, "clean_face's_top_atoms'_binding_energies_in_r²SCAN_eV": ["Ir bonded to 9 Ir, 0.0 Å deep: 60.34", "Ir bonded to 12 Ir, 2.2 Å deep: 60.96"], "structure": {"about": "In Å, with z along the outward normal. The atoms with lines are numbered, and the rest of the species and the slab's nearest atoms follow.", "cell_ang": [[10.844, 0.0, 0.0], [-5.422, 9.391, 0.0], [0.0, 0.0, 22.0]], "atoms": ["Ga1 0.00 0.00 0.00", "C2 1.32 -4.02 0.29", "C3 -0.17 0.25 1.93", "C4 -2.37 -2.73 1.05", "C5 -0.95 1.54 2.23", "Ir6 -2.79 -1.61 -1.81", "Ir7 -1.44 0.79 -1.94", "C 2.49 -4.74 0.93", "H 2.55 -5.79 0.61", "H 3.45 -4.28 0.69", "H 2.38 -4.74 2.03", "H 0.38 -4.49 0.58", "H 1.29 -2.98 0.62", "H -1.96 1.48 1.83", "H -1.01 1.71 3.30", "H -0.47 2.41 1.77", "H 0.85 0.29 2.34", "H -0.66 -0.63 2.35", "C -3.06 -1.61 0.30", "H -2.76 -3.71 0.76", "H -1.29 -2.74 0.88", "H -2.54 -2.61 2.13", "H -2.71 -0.63 0.64", "H -4.14 -1.64 0.49", "Ir 1.32 -3.95 -1.83", "Ir 1.34 0.78 -1.93", "Ir -0.05 -1.61 -1.93", "Ir -2.75 3.10 -1.98", "Ir -4.12 0.77 -1.98", "Ir -2.76 1.54 -4.15", "Ir -1.41 -0.82 -4.11", "Ir -0.05 1.52 -4.13", "Ir -4.12 -3.95 -1.98", "Ir -5.49 -1.59 -1.98", "Ir -0.04 3.12 -1.96", "Ir -1.40 -3.95 -1.98", "Ir -6.81 -3.94 -1.98", "Ir -2.75 -3.14 -4.12", "Ir -4.10 -0.81 -4.12", "Ir -5.49 3.10 -1.97", "Ir -8.17 -1.59 -1.97"]}, "run_times": ["the ground state of a slab in VASP, in PBEsol and then RPBE and then r²SCAN (86 atoms): 2,733 s on 16 vCPUs (AMD EPYC).", "a core hole of a slab in VASP, in PBEsol and then RPBE and then r²SCAN, 7 runs (86 atoms): 1,522 to 3,284 s each on 16 vCPUs (AMD EPYC, Intel Xeon)."]}